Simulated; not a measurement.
{"formula": "Sr2CoRhO5", "space_group": "Cmc2_1", "property": "a calculation that gave no result", "of": {"calculation": "a slab", "settings": {"faces": 3, "most_electrons": 3000, "hybrid_electrons": 1200, "states": true, "thickness": 12, "hybrid": true}, "face": "(0 2 1)", "cut": "1 of 2"}, "method": {"name": "a slab, for the crystal as relaxed in r²SCAN+U (U = 2.3 eV on Co)", "program": "dft"}, "notes": ["The remaining notes are on the crystal's structure and ground state.", "In our tests on oxides, the gap in r²SCAN with a U missed measured ones by 0.5 eV on average, and was about as often too wide as too narrow.", "r²SCAN+U can choose the wrong magnetic order, or give one to a crystal that really has none."], "caution": "Some of these results are doubtful; see the notes after them.", "structure": {"cell": {"a": 3.314, "b": 13.695, "c": 10.189}, "sites": [["Sr", "4a", 0, 0.1104, 0], ["Sr", "4a", 0, 0.1426, 0.3706], ["Co", "4a", 0, 0.4617, 0.2268], ["Rh", "4a", 0, 0.2086, 0.6589], ["O", "4a", 0, 0.0587, 0.6384], ["O", "4a", 0, 0.2847, 0.0341], ["O", "4a", 0, 0.3158, 0.2834], ["O", "4a", 0, 0.3626, 0.6783], ["O", "4a", 0, 0.5027, 0.3919]], "relaxed_in": "r²SCAN+U (U = 2.3 eV on Co)", "starting_structure": "a calculated one from the Alexandria database"}, "ground_state": {"method": "r²SCAN+U", "program": "dft", "energy_above_hull_meV_per_atom": 59, "magnetic_order": "antiferromagnetic"}, "notes_on_the_results": {"notes": ["Those differ slightly, which adds to the error of any difference between the runs, and can by itself fail a check.", "The slab of (0 2 1) gave no values. A run needed more time or memory than it was given."]}, "run_times": {"this_calculation": ["The learned potential PET-OMat, first guess at the structure, which DFT may not use (36 atoms): 13 s on 4 vCPUs (AMD EPYC).", "The learned potential PET-OMat, screening and relaxations of candidate slabs, 4 runs: from 75 s (at most 96 atoms, 1 face) to 7.5 min (at most 200 atoms, 6 faces) on 16 vCPUs (AMD EPYC), summing to 16 min.", "r²SCAN+U relaxation in a fixed cell, 3 runs (spin-polarised): from 4.0 min (36 atoms, 75 k-points, 6 steps) to 15 min (108 atoms, 12 k-points, cell with vacuum, 5 steps) on 16 vCPUs (Intel Xeon), summing to 28 min.", "r²SCAN+U single point, 7 runs (spin-polarised): from 68 s (36 atoms, 80 k-points) to 13 min (108 atoms, 20 k-points, cell with vacuum) on 16 vCPUs (Intel Xeon), summing to 33 min.", "r²SCAN+U single point (108 atoms, 72 k-points, spin-polarised, cell with vacuum): 22 min on 32 vCPUs (Intel Xeon).", "r²SCAN+U single point with band energies, 3 runs (spin-polarised): from 22 s (36 atoms, 20 k-points, bands at 1 k-point) to 17 min (108 atoms, 15 k-points, bands at 17 k-points, cell with vacuum) on 16 vCPUs (Intel Xeon), summing to 19 min.", "HSE06 single point with band energies (36 atoms, 20 k-points, bands at 3 k-points, spin-polarised): 77 s on 32 vCPUs (Intel Xeon).", "HSE06 single point (72 atoms, 6 k-points, spin-polarised, cell with vacuum): 2.8 h on 32 vCPUs (Intel Xeon).", "r²SCAN+U single point (108 atoms, 20 k-points, spin-polarised, cell with vacuum): 91 min on 32 vCPUs (Intel Xeon).", "r²SCAN+U single point, out of memory, 3 runs (108 atoms, spin-polarised, cell with vacuum): from 7 s (72 k-points) to 10 s (15 k-points) on 32 vCPUs (Intel Xeon), summing to 26 s.", "r²SCAN+U single point, with its SCF unconverged, 4 runs (108 atoms, 15 k-points, spin-polarised, cell with vacuum): 39 min to 3.9 h each on 32 vCPUs (Intel Xeon), summing to 7.3 h.", "Together these used 409 vCPU-hours."]}}